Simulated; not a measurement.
{"formula": "Cu3NbS4", "space_group": "P-43m", "property": "the gap's shift by zero-point motion and by warming, and its slope", "method": {"name": "the gap with temperature, starting from the crystal as relaxed in r²SCAN", "program": "VASP 6.6.1; our DFT code; the learned potential PET-OMAD; the learned potential PET-MAD", "settings": {"functional": "r2SCAN"}, "run_in": "r²SCAN", "by_quantity": ["band gap: r²SCAN's gap plus its shift to 300 K, by r²SCAN's harmonic phonons, and in part a learned potential's expansion of a structure that it relaxed and DFT didn't", "slope of the gap with temperature, zero-point shift of the gap: r²SCAN's harmonic phonons, and in part a learned potential's expansion of a structure that it relaxed and DFT didn't"], "in_general": "Second-order perturbation theory (Allen, Heine and Cardona, non-adiabatic) shifts the ground state's band edges by PBEsol's or r²SCAN's harmonic phonons, corrected for long polar waves. Thermal expansion comes from a learned potential, which relaxes the crystal itself, and its effect from the ground state's method. Anharmonicity, spin–orbit coupling and excitons are omitted. PBE's zero-point shifts mostly lie within 25% of measured ones (Miglio and others, 2020), and slopes are usually too gentle. A run that names no functional takes r²SCAN where the tool allows that for the crystal, and otherwise PBEsol. In our tests on 15 crystals, r²SCAN's zero-point shifts were 40% over measured ones at the median. PBEsol's shifts are ABINIT's or Quantum ESPRESSO 7.5's, with our own pseudopotentials. r²SCAN's are VASP's, from displaced supercells. Our scripts join the sums and work out α, the expansion, supercells' force constants and, outside ABINIT, the longest waves."}, "values": {"zero-point_shift_of_the_gap_with_r²SCAN's_phonons_in_meV": -49, "shift_of_the_gap_at_300_K_from_the_static_crystal's_with_r²SCAN's_phonons_in_meV": -99, "change_of_the_gap_with_temperature_near_300_K_with_r²SCAN's_phonons_in_meV/K": -0.253, "change_of_the_gap_with_temperature_near_300_K_at_a_fixed_lattice_with_r²SCAN's_phonons_in_meV/K": -0.254, "zero-point_shift_of_the_gap_at_a_fixed_lattice_with_r²SCAN's_phonons_in_meV": -50, "shift_of_the_gap_at_300_K_at_a_fixed_lattice_with_r²SCAN's_phonons_in_meV": -100, "band_gap_at_300_K_with_r²SCAN's_phonons_in_eV": 1.73, "Fröhlich_coupling_α_of_the_more_strongly_coupled_carrier_with_r²SCAN's_phonons": 0.1}, "structure": {"cell": {"a": 5.485}, "sites": [["Cu", "3c", 0, 0.5, 0.5], ["Nb", "1b", 0.5, 0.5, 0.5], ["S", "4e", 0.2568, 0.2568, 0.2568]], "relaxed_in": "r²SCAN", "starting_structure": "a measured one from the Crystallography Open Database"}, "notes_on_the_results": {"notes": ["The gap with temperature, by the non-adiabatic theory of Allen, Heine and Cardona in VASP, with r²SCAN's electrons and harmonic phonons in the ground state's own cell. Between the ground state's band edges this calculation has a gap of 1.83 eV.", "At a fixed lattice, zero-point motion moves the valence edge (at R) by +17 meV and the conduction edge (at X) by −33, and so the gap by −50. At 300 K these are +34, −67 and −100 meV.", "For comparison, the long-range field of polar phonons alone would bind a hole by 6 meV (α = 0.12, with ⟨√m⟩² = 0.94 electron masses), and an electron by 7 meV (α = 0.14, with ⟨√m⟩² = 1.3 electron masses). That is Fröhlich's αħω, with ε∞ = 6.1, ε₀ = 6.4 and a mean polar phonon of 51 meV. The Born charges and ε∞ are by perturbation theory in our DFT code, with r²SCAN.", "The phonons' mean energy is 26 meV. The atoms' root mean square displacements along one axis at 0 and 300 K are, in pm: S 5.1 and 9.7; Cu 5.1 and 11.8; Nb 3.4 and 7.6.", "The thermal expansion is by the quasi-harmonic approximation to first order, in the learned potential PET-OMAD, on a structure that the potential relaxed and DFT didn't. Put on the ground state's own cell, it changes the volume by +0.59% at 0 K and +1.25% at 300 K. In r²SCAN that moves the gap by +1 and +1 meV, with a slope of +0.001 meV/K near 300 K. A second learned potential, PET-MAD, gives its own expansion, likewise of a structure that it relaxed, by which the gap in r²SCAN moves by 0 and +1 meV, with a slope of +0.001 meV/K. Such potentials' expansions are typically 10 to 20% off measurement.", "In all, the gap lies −49 meV from the static crystal's at 0 K, and −99 meV at 300 K. Near 300 K it changes by −0.253 meV/K: −0.254 by vibrations and +0.001 by expansion. With r²SCAN's static gap of 1.83 eV, that leaves 1.73 eV at 300 K.", "The phonons were calculated in one supercell, of 64 atoms and with one wave vector for its electrons, and interpolated to a mesh of 16×16×16, with a correction for longer polar waves. Halving that mesh moves the shifts at 0 and 300 K by 1 and 2 meV, and the slope by 0.01 meV/K."], "on_the_method": {"caveats": ["A second learned potential, PET-MAD, gives its own expansion, likewise of a structure that it relaxed, by which the gap in r²SCAN moves by 0 and +1 meV, with a slope of +0.001 meV/K. Such potentials' expansions are typically 10 to 20% off measurement."]}}, "run_times": {"this_calculation": ["Our DFT code, r²SCAN single point, 8 runs (8 atoms): from 10 s (5×5×5 k-mesh) to 17 s (256 k-points) on 4 vCPUs (Intel Xeon), summing to 2.0 min.", "Our DFT code, r²SCAN DFPT permittivity and Born charges with their ground state (8 atoms, 5×5×5 k-mesh, further k-points of its own for the field's response): 14 s on 4 vCPUs (AMD EPYC).", "The learned potential PET-OMAD, relaxation, and quasi-harmonic phonons in supercells (8-atom unit cell): 64 s on 4 vCPUs (AMD EPYC).", "Our DFT code, r²SCAN single point with band energies, 7 runs (8 atoms, 54 k-points, bands at 19 k-points): 12 to 19 s each on 4 vCPUs (Intel Xeon), summing to 1.8 min.", "The learned potential PET-MAD, relaxation, and quasi-harmonic phonons in supercells (8-atom unit cell): 78 s on 4 vCPUs (AMD EPYC)."]}}